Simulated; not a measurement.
{"formula": "Er3Cu4Sn4", "space_group": "C2/m", "property": "electric field gradients and quadrupole couplings", "method": {"name": "r²SCAN", "program": "our DFT code", "known_error": "In our tests on 74 crystals, 83 quadrupole couplings of various elements lay typically 10% from the measured ones, and within 25% four times in five, though small ones can be far off."}, "notes": ["The gradients are for atoms at rest. Vzz is the tensor's principal value of largest size. A coupling is the size of eQVzz/h, for the isotope's tabulated quadrupole moment Q (Stone, IAEA, INDC(NDS)-0833, 2021). A site's number counts its element's sites in the structure's order.", "Spin–orbit coupling is left out, which can move the gradients at and beside Sn. In our tests it moved some heavy elements' by next to nothing, and Bi's in Bi₂Se₃ by over half.", "In our tests on five metals of lanthanides with 4f in the core, each relaxed in both codes, our DFT code's and VASP's gradients at atoms other than the lanthanide and Pt differed by up to a quarter, and small ones and their asymmetries by more.", "Any hyperfine field from the 4f moments of Er is left out.", "The remaining notes are on the crystal's structure and ground state.", "Er is calculated as trivalent, with its 4f electrons held in the core, so their moment and levels are left out. Its PAW file is pslibrary's, regenerated with an added f projector that was set by agreement with VASP.", "r²SCAN puts grey tin, the reference for Sn, about 0.1 eV per atom too far below white tin, the metal (against the real difference in Mehl et al., arXiv:2010.07168). So a metal's formation energy can be about 0.1 eV too high for each Sn atom, as our fit to measured intermetallics also finds, with a wide scatter. That changes its energy above the hull only where elemental Sn is a competing phase.", "The ground state's values with spin–orbit coupling are our DFT code's without it, plus the changes that VASP finds in r²SCAN, since our DFT code can't add it with our PAW files that hold 4f electrons in the core."], "caution": "Some of these results are doubtful; see the notes after them.", "values": {"sites": {"Er1": {"Vzz_1e21_V_per_m2": null}, "Er2": {"Vzz_1e21_V_per_m2": null}, "Cu1": {"Vzz_1e21_V_per_m2": -1.43, "asymmetry": 0.57, "Vzz_axis": "at 15° to its shortest bond (to Cu)", "isotope": "63Cu", "quadrupole_coupling_size_MHz": 7.58, "highest_NQR_line_MHz": 3.99}, "Cu2": {"Vzz_1e21_V_per_m2": -1.47, "asymmetry": 0.59, "Vzz_axis": "towards a neighbouring Cu", "isotope": "63Cu", "quadrupole_coupling_size_MHz": 7.84, "highest_NQR_line_MHz": 4.14}, "Sn1": {"Vzz_1e21_V_per_m2": 11.4, "asymmetry": 0.54}, "Sn2": {"Vzz_1e21_V_per_m2": 11.6, "asymmetry": 0.36}}}, "structure": {"cell": {"a": 16.008, "b": 4.399, "c": 6.91, "beta": 114.83}, "sites": [["Er", "2a", 0, 0, 0], ["Er", "4i", 0.1306, 0, 0.6464], ["Cu", "4i", 0.3151, 0, 0.6204], ["Cu", "4i", 0.3423, 0, 0.0207], ["Sn", "4i", 0.2173, 0, 0.1983], ["Sn", "4i", 0.4892, 0, 0.6923]], "relaxed_in": "r²SCAN", "starting_structure": "a calculated one from the Materials Project"}, "ground_state": {"method": "r²SCAN", "program": "our DFT code", "energy_above_hull_meV_per_atom": 17, "magnetic_order_without_4f_moments": "none"}, "notes_on_the_results": {"notes": ["In 10²¹ V/m², Vzz comes out as −7.73 (asymmetry 0.20) at Er1 and +4.58 (asymmetry 0.46) at Er2. That isn't given as a value, since the 4f electrons are frozen as a round shell, which leaves out their own gradient.", "By Löwdin's projections, Cu1's d orbitals hold 9.75 electrons, and dxy + dx²−y² − (dxz + dyz)/2 − dz² is +0.01, with z along the axis of Vzz; Cu2's d orbitals hold 9.74 electrons, and dxy + dx²−y² − (dxz + dyz)/2 − dz² is 0.00, with z along the axis of Vzz. These counts move charge from anions to cations, so they compare only between sites with like neighbours, and to about 0.03 electron. A positive imbalance makes Vzz more positive, but uneven p orbitals, which aren't counted, often outweigh it.", "At Sn1 and Sn2, a coarser mesh of k-points may change the gradient by up to a quarter, or by 0.04 × 10²¹ V/m² where it is small."]}, "run_times": {"this_property": ["Our DFT code, r²SCAN single point with electric field gradients, 2 runs (11 atoms): 19 s (432 k-points) and 40 s (972 k-points) on 16 vCPUs (AMD EPYC).", "Our DFT code, r²SCAN single point (11 atoms, 432 k-points): 30 s on 16 vCPUs (AMD EPYC).", "Together these used 24 vCPU-minutes."]}}